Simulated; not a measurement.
{"formula": "NiGa", "space_group": "C2/m", "property": "relaxed structure and formation energy", "method": {"name": "r²SCAN", "program": "dft", "known_error": "On alloys and other crystals with few anions or none in our tests, it missed measured formation enthalpies by 0.05 eV per atom and volumes by 1.5% on average. Its competing phases and elements may have used any of our builds. Put on one zero, their energies agreed within 0.13 meV per atom in nine of ten, but about one magnetic run in fifty ended in another state."}, "notes": ["A learned potential took the relaxation's first steps, and DFT finished it. No distortion of lower symmetry was looked for, except any that an order of spins or orbitals brings, so the crystal may be unstable against one.", "The hull is built from a list of measured and predicted phases of these elements, in the same method. Most of those were relaxed by a learned potential and then loosely by DFT, which in a few left the potential's cell as it was.", "In our tests the cohesive energies of 22 transition metals missed by 0.4 eV per atom on average, and a compound carries its elements' errors in proportion.", "The states at the Fermi level are averaged over about 0.1 eV.", "A label such as Ni1 counts that element's sites, in the structure's order.", "The formation energy is relative to ferromagnetic fcc Ni and α-Ga."], "values": {"formation_energy_eV_per_atom": -0.392, "energy_above_hull_meV_per_atom": 10, "cohesive_energy_eV_per_atom": 4.14, "band_gap_eV": 0.0, "states_at_fermi_level_per_eV_per_atom": 0.42, "unenhanced_sommerfeld_coefficient_mJ_per_K2_per_mol_of_atoms": 0.99, "density_g_per_cm3": 8.35, "volume_Å3_per_atom": 12.76, "magnetic_order": "none", "dimensions_of_bonding": 3, "is_polar": false, "nearest_neighbours_Å": {"Ni–Ga": 2.37}, "neighbours": {"Ni1": "6 Ga (2 at 2.47 and 4 at 2.48 Å) and 4 Ni (2 at 2.49 and 2 at 2.53 Å)", "Ni2": "7 Ga at 2.43 to 2.65 Å and 5 Ni at 2.53 to 2.83 Å [distorted anticuboctahedron]", "Ni3": "7 Ga at 2.37 to 2.68 Å and 4 Ni (1 at 2.49, 1 at 2.57 and 2 at 2.59 Å)", "Ga1": "6 Ni (2 at 2.37 and 4 at 2.43 Å) and 6 Ga (2 at 2.77 and 4 at 2.84 Å)", "Ga2": "6 Ni at 2.39 to 2.59 Å and 5 Ga (2 at 2.80, 2 at 2.84 and 1 at 2.94 Å)", "Ga3": "8 Ni at 2.42 to 2.68 Å and 3 Ga (1 at 2.77, 1 at 2.94 and 1 at 2.98 Å)"}, "lowest_mixture_of_other_formulas": [{"formula": "Ni13Ga9", "space_group": "C2/m", "share_of_atoms": 0.524, "formation_energy_eV_per_atom": -0.376, "structure_is_from": "the Materials Project"}, {"formula": "Ni2Ga3", "space_group": "P-3m1", "share_of_atoms": 0.476, "formation_energy_eV_per_atom": -0.426, "structure_is_from": "the Materials Project"}], "energy_above_that_mixture_meV_per_atom": 8}, "measured": ["Measured on GaNi (Pm-3m): formation enthalpy -89.7 kJ/mol (give or take 0.02, by high-temperature direct synthesis calorimetry).", "Measured on NiGa (Pm-3m): formation enthalpy -89.81 kJ/mol (powder, 298 K, direct synthesis calorimetry).", "Measured on NiGa (B2, Pm-3m): formation enthalpy -91 kJ/mol.", "Measured on GaNi (Pm-3m): volume 12.09 Å³/atom (diffraction).", "Measured on GaNi (Pm-3m): volume 12.02 Å³/atom (diffraction)."], "structure": {"cell": {"a": 11.572, "b": 3.955, "c": 6.655, "beta": 123.06}, "sites": [["Ni", "2a", 0, 0, 0], ["Ni", "4i", 0.1026, 0, 0.4464], ["Ni", "4i", 0.2558, 0, 0.2773], ["Ga", "2d", 0, 0.5, 0.5], ["Ga", "4i", 0.1553, 0, 0.8536], ["Ga", "4i", 0.3735, 0, 0.7534]], "relaxed_in": "r²SCAN", "before_relaxation": {"source": "a calculated one from the Open Quantum Materials Database", "space_group": "C2/m", "cell": {"a": 11.703, "b": 3.992, "c": 6.743, "beta": 122.99}, "sites": [["Ni", "2a", 0, 0, 0], ["Ni", "4i", 0.1059, 0, 0.4483], ["Ni", "4i", 0.2564, 0, 0.2746], ["Ga", "2d", 0, 0.5, 0.5], ["Ga", "4i", 0.1534, 0, 0.852], ["Ga", "4i", 0.3748, 0, 0.7572]]}}, "notes_on_the_results": {"notes": ["The crystal lies 10 meV per atom above another structure of this formula, one built by analogy with a form of NiIn, in space group P6/mmm. That structure has a formation energy of −0.402 eV per atom and 13.9 Å³ per atom, and is listed with 6 atoms in its primitive cell. On its own mesh of k-points, that structure's gap is zero in r²SCAN.", "Another structure of this formula, a measured one (COD 1523760) in space group Pm-3m, lies 31 meV per atom above the crystal.", "No lower state came from starting with parallel or opposed spins."]}, "run_times": {"relaxation_and_ground_state": ["The learned potential PET-OMat, first guess at the structure, which DFT may not use (10 atoms): 9 s on 4 vCPUs (Intel Xeon).", "r²SCAN single point, 2 runs (10 atoms): 16 s (72 k-points, spin-polarised) and 16 s (270 k-points, light settings) on 4 vCPUs (Intel Xeon).", "r²SCAN single point, 9 runs (10 atoms): from 6 s to 21 s (both of those: 270 k-points, spin-polarised, light settings) on 16 vCPUs (Intel Xeon), summing to 1.8 min.", "r²SCAN relaxation, 2 runs (10 atoms): 17 s (288 k-points, 5 steps) and 22 s (675 k-points, 4 steps) on 16 vCPUs (Intel Xeon).", "r²SCAN single point with band energies (10 atoms, 360 k-points, bands at 482 k-points): 25 s on 16 vCPUs (Intel Xeon).", "Together these used 49 vCPU-minutes."]}}